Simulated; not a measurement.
{"material": "amorphous Mg₀.₆Ta₀.₄O₁.₆ on 4H-SiC", "family": "amorphous insulators on GaN and silicon carbide", "design": {"channel": "4H-SiC", "host": "Mg", "guest": "Ta", "share": 0.4, "nitrogen": 0}, "what": "one cell of amorphous Mg₀.₆Ta₀.₄O₁.₆", "formula": "Mg27Ta18O72", "method": "Quenched from the melt with the learned potential PET-MAD, which also gave the vibrations, and relaxed with its cell in r²SCAN (our DFT code). The gap with vibrations is from one snapshot, so its difference from the gap at rest is noisy. A gap is at Γ. It passes over one filled level for every 20 anions, and up to as many empty ones that are spread over fewer than ten atoms. The optical permittivity is from r²SCAN in VASP.", "check_against_measurements": {"summary": "Barriers for holes were compared with 18 photoemission values from three groups, mostly of simple oxides on GaN. A change of insulator within one group's values was 0.63 eV off, against 1.03 eV for predicting no change, but among the metal oxides alone it was hardly better than predicting no change. Barriers for electrons failed the same check (1.6 eV off, no better than no change), and oxynitrides, the interface's own dipole and the other properties are unchecked.", "properties": {"barrier for holes": {"bar": "missed, with an error in a change of 0.63 eV, where 0.5 was allowed and predicting no change gives 1.03", "least_change_taken_as_resolved": "0.65 eV"}}, "failed": {"barrier for electrons": "an error in a change of 1.63 eV, against a bar of 0.50 and 1.60 for predicting no change"}}, "known_limit": "Against 12 measured cases on GaN and SiC, ten of this method's conduction edges were within about 0.8 eV, as often high as low. MgO's was about 3 eV too low, and that of an oxide of Al and Ti 1.5 eV too high. So a change in the barrier for electrons between insulators was no better than predicting none.", "caveats": ["By our own rule, a cell is partly crystallised if its cations' strongest Bragg peak is over half a perfect crystal's. Glassy ones have 0.15 to 0.4 of it, and some lie between.", "The hybrid's gaps of these glasses can miss those of real films by about 2 eV either way. Silica's is 9.9 eV against a measured 8.9 (Afanas'ev and Stesmans, 2000), and MgO's barriers on GaN are 2.3 eV for holes and 0.1 for electrons, against a measured 1.2 and 2.8 (Supardan and colleagues, 2019)."], "quench_ps": 13.8, "partly_crystallised": false, "density_g_cm3": 5.391, "optical_permittivity_zz": 3.169, "gap_ev": {"r2scan": 4.47, "hse06": 5.308, "dielectric_dependent_pbe0": 6.7, "dielectric_dependent_pbe0_with_vibrations": 6.597}, "cations": {"Mg": {"anions_around": 4.889, "median_bond_angstrom": 2.039}, "Ta": {"anions_around": 5.222, "median_bond_angstrom": 1.941}}, "largest_force_left_ev_angstrom": 0.012, "structure_from_learned_potential": {"lattice_angstrom": [[11.576, 0.0, 0.0], [0.0, 11.576, 0.0], [0.0, 0.0, 11.576]], "sites_fractional": [["O", 0.9008, 0.4194, 0.3539], ["O", 0.1891, 0.3857, 0.9487], ["O", 0.1309, 0.6297, 0.84], ["O", 0.3562, 0.8573, 0.8048], ["Mg", 0.8655, 0.8873, 0.0003], ["Mg", 0.5786, 0.0393, 0.6176], ["Mg", 0.6302, 0.2376, 0.0762], ["Mg", 0.4871, 0.8569, 0.4023], ["O", 0.6785, 0.3457, 0.2345], ["O", 0.7578, 0.7629, 0.0924], ["O", 0.3646, 0.0059, 0.0898], ["Mg", 0.6655, 0.3673, 0.602], ["Ta", 0.3434, 0.8244, 0.6224], ["O", 0.7774, 0.6077, 0.9338], ["Mg", 0.2451, 0.9331, 0.3593], ["Ta", 0.1672, 0.7195, 0.1184], ["Mg", 0.3784, 0.6945, 0.8576], ["O", 0.2899, 0.7144, 0.0144], ["O", 0.5743, 0.6429, 0.0808], ["Mg", 0.211, 0.4521, 0.5213], ["O", 0.5229, 0.8491, 0.9695], ["Mg", 0.8054, 0.5698, 0.3897], ["O", 0.8366, 0.7661, 0.4522], ["Mg", 0.4957, 0.5358, 0.7236], ["O", 0.281, 0.2883, 0.5162], ["O", 0.8561, 0.2232, 0.7316], ["Mg", 0.5379, 0.2202, 0.8142], ["Ta", 0.4627, 0.1485, 0.2726], ["O", 0.8425, 0.4959, 0.1539], ["O", 0.6841, 0.4975, 0.4801], ["O", 0.0193, 0.1883, 0.9188], ["O", 0.1836, 0.8512, 0.6464], ["O", 0.4898, 0.0609, 0.8672], ["Mg", 0.0184, 0.9075, 0.2251], ["O", 0.6534, 0.4353, 0.7636], ["O", 0.4086, 0.009, 0.3311], ["O", 0.9629, 0.7689, 0.637], ["O", 0.5147, 0.2258, 0.4046], ["O", 0.7639, 0.2587, 0.5226], ["Mg", 0.7938, 0.1175, 0.6149], ["Ta", 0.2046, 0.4902, 0.8223], ["Ta", 0.3978, 0.9532, 0.932], ["O", 0.6891, 0.6275, 0.2847], ["Ta", 0.0094, 0.7306, 0.4836], ["O", 0.5558, 0.6538, 0.8372], ["O", 0.4665, 0.923, 0.5825], ["O", 0.8415, 0.1983, 0.3053], ["O", 0.6809, 0.1949, 0.905], ["Ta", 0.6399, 0.7599, 0.2157], ["O", 0.2519, 0.6568, 0.2399], ["Ta", 0.8357, 0.3302, 0.2029], ["Mg", 0.0817, 0.9777, 0.5741], ["Ta", 0.5265, 0.5409, 0.4416], ["O", 0.7377, 0.9888, 0.0489], ["O", 0.7116, 0.0022, 0.7147], ["O", 0.2119, 0.0474, 0.489], ["O", 0.969, 0.6251, 0.3494], ["O", 0.35, 0.4565, 0.1137], ["Ta", 0.2009, 0.0425, 0.1116], ["Mg", 0.8913, 0.6424, 0.0832], ["O", 0.8777, 0.0337, 0.8748], ["Ta", 0.3429, 0.3194, 0.0299], ["O", 0.0005, 0.7804, 0.1036], ["Mg", 0.075, 0.295, 0.0291], ["O", 0.8188, 0.2242, 0.0785], ["O", 0.3845, 0.6785, 0.6678], ["O", 0.0723, 0.8575, 0.4062], ["O", 0.5497, 0.2052, 0.6512], ["Ta", 0.8026, 0.927, 0.4261], ["O", 0.4801, 0.7707, 0.2357], ["O", 0.2204, 0.2039, 0.0706], ["O", 0.3592, 0.5271, 0.8301], ["Mg", 0.6326, 0.498, 0.172], ["Mg", 0.2704, 0.6591, 0.4086], ["O", 0.6192, 0.123, 0.227], ["O", 0.3186, 0.2485, 0.2912], ["Mg", 0.4428, 0.2825, 0.5513], ["O", 0.0771, 0.0537, 0.7236], ["O", 0.1329, 0.6286, 0.5094], ["O", 0.4942, 0.508, 0.2794], ["O", 0.0436, 0.0132, 0.0727], ["O", 0.015, 0.3452, 0.1748], ["Mg", 0.6795, 0.0039, 0.8891], ["Mg", 0.7828, 0.0724, 0.1809], ["Ta", 0.7322, 0.456, 0.9025], ["Mg", 0.0841, 0.7636, 0.7551], ["Mg", 0.8483, 0.8942, 0.736], ["Mg", 0.4122, 0.6288, 0.1533], ["O", 0.75, 0.8289, 0.8679], ["O", 0.169, 0.4332, 0.6816], ["O", 0.1619, 0.4489, 0.3407], ["Ta", 0.6443, 0.731, 0.9455], ["Mg", 0.905, 0.2784, 0.4449], ["O", 0.069, 0.5756, 0.1242], ["O", 0.9027, 0.9866, 0.548], ["Mg", 0.6834, 0.1979, 0.3857], ["O", 0.4586, 0.232, 0.1139], ["O", 0.004, 0.8674, 0.8626], ["O", 0.3195, 0.8108, 0.4537], ["O", 0.4185, 0.3077, 0.8937], ["O", 0.5258, 0.6939, 0.4663], ["Mg", 0.3355, 0.4266, 0.2904], ["Ta", 0.8497, 0.2007, 0.8836], ["O", 0.2199, 0.001, 0.93], ["O", 0.5021, 0.4402, 0.5828], ["O", 0.6348, 0.4082, 0.0186], ["Ta", 0.0309, 0.4881, 0.2626], ["O", 0.6912, 0.0389, 0.4768], ["O", 0.8727, 0.9643, 0.2863], ["Ta", 0.0569, 0.0253, 0.8738], ["Ta", 0.205, 0.1888, 0.413], ["O", 0.8697, 0.3744, 0.9104], ["O", 0.3504, 0.5173, 0.4422], ["O", 0.1708, 0.0748, 0.2694], ["O", 0.0612, 0.2389, 0.4425], ["O", 0.6598, 0.8691, 0.336], ["O", 0.1901, 0.8731, 0.1881]]}, "structure_after_r2scan": {"lattice_angstrom": [[11.51, 0.073, 0.494], [0.073, 11.658, 0.093], [0.494, 0.093, 11.649]], "sites_fractional": [["O", 0.8848, 0.4258, 0.3381], ["O", 0.192, 0.3826, 0.9626], ["O", 0.1109, 0.623, 0.8535], ["O", 0.359, 0.8571, 0.798], ["Mg", 0.8569, 0.8729, 0.985], ["Mg", 0.5637, 0.0446, 0.6171], ["Mg", 0.6324, 0.2512, 0.0772], ["Mg", 0.4935, 0.8588, 0.3952], ["O", 0.6751, 0.3568, 0.2249], ["O", 0.7789, 0.7338, 0.0414], ["O", 0.3705, 0.995, 0.0794], ["Mg", 0.6489, 0.363, 0.5907], ["Ta", 0.3431, 0.8214, 0.6215], ["O", 0.7623, 0.6037, 0.8622], ["Mg", 0.2471, 0.9353, 0.3644], ["Ta", 0.1752, 0.7219, 0.1345], ["Mg", 0.3721, 0.6958, 0.8551], ["O", 0.2876, 0.7276, 0.0118], ["O", 0.5838, 0.6634, 0.0727], ["Mg", 0.2043, 0.4495, 0.5305], ["O", 0.5388, 0.8652, 0.9444], ["Mg", 0.7981, 0.5977, 0.3904], ["O", 0.8325, 0.7598, 0.4682], ["Mg", 0.4866, 0.5323, 0.725], ["O", 0.2675, 0.2826, 0.5241], ["O", 0.8644, 0.1853, 0.7302], ["Mg", 0.5462, 0.2295, 0.81], ["Ta", 0.465, 0.1577, 0.2763], ["O", 0.8423, 0.4879, 0.1159], ["O", 0.6772, 0.5005, 0.4664], ["O", 0.0207, 0.1866, 0.917], ["O", 0.1812, 0.842, 0.6554], ["O", 0.4826, 0.0685, 0.8468], ["Mg", 0.0233, 0.9108, 0.2317], ["O", 0.6352, 0.4116, 0.7564], ["O", 0.4102, 0.0172, 0.3314], ["O", 0.9576, 0.7678, 0.6504], ["O", 0.5116, 0.2326, 0.4067], ["O", 0.7595, 0.2564, 0.5212], ["Mg", 0.7905, 0.115, 0.6079], ["Ta", 0.1944, 0.4889, 0.8345], ["Ta", 0.3988, 0.9541, 0.9185], ["O", 0.7434, 0.6577, 0.2471], ["Ta", 0.0053, 0.7232, 0.4945], ["O", 0.5447, 0.6542, 0.8324], ["O", 0.4648, 0.9242, 0.5734], ["O", 0.8371, 0.2038, 0.2963], ["O", 0.6779, 0.1802, 0.9111], ["Ta", 0.6665, 0.7917, 0.1878], ["O", 0.2675, 0.661, 0.2479], ["Ta", 0.8342, 0.3384, 0.1901], ["Mg", 0.0742, 0.9649, 0.5856], ["Ta", 0.5203, 0.5436, 0.4391], ["O", 0.7374, 0.9288, 0.1187], ["O", 0.6967, 0.0018, 0.7029], ["O", 0.1994, 0.046, 0.4941], ["O", 0.9751, 0.615, 0.3657], ["O", 0.3547, 0.4577, 0.1202], ["Ta", 0.2109, 0.0422, 0.1183], ["Mg", 0.8977, 0.6468, 0.1188], ["O", 0.872, 0.0309, 0.9215], ["Ta", 0.3465, 0.3255, 0.036], ["O", 0.0106, 0.7749, 0.1385], ["Mg", 0.0818, 0.2749, 0.0347], ["O", 0.8191, 0.224, 0.0735], ["O", 0.3829, 0.6757, 0.6651], ["O", 0.0755, 0.8477, 0.4182], ["O", 0.5409, 0.2106, 0.6467], ["Ta", 0.7949, 0.9225, 0.4285], ["O", 0.5045, 0.7952, 0.2292], ["O", 0.2301, 0.2013, 0.0766], ["O", 0.3467, 0.5319, 0.8352], ["Mg", 0.655, 0.5177, 0.1591], ["Mg", 0.2677, 0.6619, 0.4166], ["O", 0.6243, 0.1301, 0.2233], ["O", 0.3186, 0.2553, 0.299], ["Mg", 0.4284, 0.2845, 0.5568], ["O", 0.0669, 0.0319, 0.738], ["O", 0.128, 0.6218, 0.5207], ["O", 0.5086, 0.5302, 0.2744], ["O", 0.0517, 0.0213, 0.0897], ["O", 0.0204, 0.3449, 0.1763], ["Mg", 0.6591, 0.9994, 0.8675], ["Mg", 0.7915, 0.0752, 0.1848], ["Ta", 0.7229, 0.4512, 0.8774], ["Mg", 0.071, 0.76, 0.7703], ["Mg", 0.8241, 0.8823, 0.697], ["Mg", 0.4333, 0.652, 0.1706], ["O", 0.7516, 0.8419, 0.852], ["O", 0.172, 0.4319, 0.6952], ["O", 0.1628, 0.4403, 0.3526], ["Ta", 0.6508, 0.7245, 0.9232], ["Mg", 0.8964, 0.2818, 0.4271], ["O", 0.0835, 0.5739, 0.1435], ["O", 0.893, 0.9735, 0.5524], ["Mg", 0.6811, 0.1963, 0.387], ["O", 0.4605, 0.2335, 0.1164], ["O", 0.0154, 0.8601, 0.8986], ["O", 0.3218, 0.8115, 0.4538], ["O", 0.4299, 0.3197, 0.8988], ["O", 0.5252, 0.6947, 0.46], ["Mg", 0.3382, 0.4335, 0.2906], ["Ta", 0.8528, 0.1942, 0.8832], ["O", 0.2233, 0.0072, 0.932], ["O", 0.4898, 0.4415, 0.5825], ["O", 0.6339, 0.4197, 0.0118], ["Ta", 0.0391, 0.4781, 0.2722], ["O", 0.688, 0.0415, 0.4736], ["O", 0.8798, 0.973, 0.2982], ["Ta", 0.0582, 0.0171, 0.8912], ["Ta", 0.1982, 0.189, 0.4197], ["O", 0.8589, 0.3659, 0.8783], ["O", 0.3464, 0.5159, 0.441], ["O", 0.1801, 0.0784, 0.2763], ["O", 0.0505, 0.2408, 0.4441], ["O", 0.6715, 0.862, 0.3413], ["O", 0.1966, 0.8757, 0.1985]]}, "run_times": ["r²SCAN and HSE06 on the channel's crystal in our DFT code (8 atoms): 8 s on 16 vCPUs (Intel Xeon).", "melt, quench and vibrations of the glass with PET-MAD, 6 runs (117 atoms): 2,294 to 2,632 s each on 4 vCPUs (AMD EPYC).", "r²SCAN relaxation of the glass in our DFT code, 6 runs (117 atoms): 145 to 915 s each on 16 vCPUs (AMD EPYC, Intel Xeon).", "levels of the glass in our DFT code, once with HSE06 and twice with dielectric-dependent PBE0, 6 runs (117 atoms): 263 to 670 s each on 16 vCPUs (AMD EPYC, Intel Xeon).", "melt and quench of the insulator on the channel with PET-MAD, 10 runs (284 atoms): 1,357 to 2,039 s each on 16 vCPUs (AMD EPYC).", "r²SCAN relaxation of the stack in our DFT code, 10 runs (380 atoms): 236 to 655 s each on 16 vCPUs (Intel Xeon)."]}